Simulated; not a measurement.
{"formula": "Rb3GdI6", "space_group": "C2", "property": "effective masses", "method": {"name": "r²SCAN+rVV10 without spin–orbit coupling or phonons, as the bare bands' conductivity masses, averaged over each edge's carriers at 300 K", "program": "The DFT code and BoltzTraP2 26.3.1"}, "notes": ["A carrier's mass is the harmonic mean over directions.", "The distance to the next band is the least at one k-point, among the states within 0.1 eV of the edge.", "A density-of-states mass is that of one band with both spins which would hold as many carriers.", "Spin–orbit coupling on its heavy atoms can change the masses markedly.", "The moments are held in their order, which a real crystal may have lost at 300 K. Another order, even of nearly the same energy, can halve or double a heavy mass.", "Values are capped at 50 mₑ. A heavier mass is only rough, and the interpolation's noise can make it far too light.", "Coordinates of k are in the reciprocal axes of the conventional cell.", "The remaining notes are on the crystal's structure and ground state.", "The gap of a halide in r²SCAN+rVV10 is typically 25 to 35% too narrow, by our tests.", "With spin–orbit coupling a gap in r²SCAN+rVV10 is usually too narrow, so it needn't be nearer the real one than the gap without.", "r²SCAN+rVV10 can choose the wrong magnetic order, or give one to a crystal that really has none."], "caution": "Some of these results are doubtful; see the notes after them.", "values": {"electron_mass_mₑ": "over 50", "electron_masses_by_direction_mₑ": {"at 4° from [101]": "over 50", "along b": "over 50", "at 8° from [10−1]": "over 50"}, "electron_density_of_states_mass_mₑ": 25, "effective_density_of_conduction_states_at_300_K_per_cm3": 3e+21, "conduction_bottom_at": "zone-boundary point k = (0.5, 0.5, −0.5)", "distance_to_the_next_conduction_band_of_its_spin_eV": 0.04, "distance_to_the_conduction_bottom_of_the_other_spin_eV": 0.91, "hole_mass_mₑ": 4.6, "hole_masses_by_direction_mₑ": {"at 18° from the normal to the ab plane": 2.4, "along b": 7.6, "at 18° from a": 8.7}, "hole_density_of_states_mass_mₑ": 5.1, "effective_density_of_valence_states_at_300_K_per_cm3": 2.9e+20, "valence_top_at": "Γ", "distance_to_the_next_valence_band_of_its_spin_eV": 0.0, "distance_to_the_valence_top_of_the_other_spin_eV": 0.03}, "structure": {"cell": {"a": 8.863, "b": 14.836, "c": 8.378, "beta": 111.33}, "sites": [["Rb", "2a", 0, 0, 0], ["Rb", "2a", 0, 0.324, 0], ["Rb", "2b", 0, 0.8481, 0.5], ["Gd", "2a", 0, 0.6598, 0], ["I", "4c", 0.1973, 0.6596, 0.7657], ["I", "4c", 0.2243, 0.8049, 0.2272], ["I", "4c", 0.2244, 0.5163, 0.2326]], "relaxed_in": "r²SCAN+rVV10", "starting_structure": "a calculated one, made by putting other elements into a structure from the Materials Project or the Crystallography Open Database and relaxing it with the learned potential PET-OMat"}, "ground_state": {"method": "r²SCAN+rVV10", "program": "dft", "energy_above_hull_meV_per_atom": 56, "magnetic_order": "ferromagnetic", "kind_of_order_is_decided_in_this_method": false}, "notes_on_the_results": {"notes": ["Electrons, whose edge lies at the zone-boundary point k = (0.5, 0.5, −0.5): 3600 mₑ at 4° from [101], 3900 along b and 4700 at 8° from [10−1], with a harmonic mean of 4000. Their density-of-states mass, that of one band with both spins which would hold as many carriers as all their valleys do, is 24.5 mₑ. At the edge's own wavevector, the next band of its spin lies 0.05 eV higher. Among the states within 0.1 eV of the edge, that vertical distance falls to about 0.04 eV. The other spin's edge lies about 0.91 eV higher.", "HSE06 puts the conduction bottom at zone-boundary point k = (0, 1, 0), so the electrons' masses may differ from these.", "The conduction bottom is probably gadolinium's empty 4f level, as it chiefly was in 161 of the 162 similar crystals with such heavy electrons whose edges we analysed. The electrons' masses then depend strongly on where that level falls, and in one repeat a second code's was nearly three times as heavy.", "The remaining notes are on the crystal's structure and ground state.", "Another structure of this formula, one from our own calculations in space group P-31c, lies 13 meV per atom below the crystal.", "The magnetic order is undecided, since the lowest states are too close to rank with confidence. The spins lie 8.4 Å or more apart and hardly couple, so they would be paramagnetic at all but the lowest temperatures."], "on_the_method": {"known_error": "We have no test on magnets or on bands as narrow as its electrons' and holes', whose masses depend strongly on the functional, and whose real carriers often hop as small polarons."}}, "run_times": {"this_property": ["r²SCAN+rVV10 single point with band energies, 6 runs (10 atoms, 96 k-points, spin-polarised): from 32 s (bands at 2 k-points) to 2.3 min (bands at 320 k-points) on 16 vCPUs, summing to 7.6 min.", "BoltzTraP2, band interpolation and Boltzmann transport (10 atoms, 22 bands, 536 irreducible k-points): 7 s on 4 vCPUs (AMD EPYC).", "Together these used 2.0 vCPU-hours."]}}